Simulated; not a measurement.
{"formula": "Ag2AlSnTe4", "space_group": "I-4", "property": "magnetic moments under pressure", "method": {"name": "r²SCAN+rVV10, from cells of slightly less and more volume with the shape and atoms relaxed, at 0 K", "program": "dft", "known_error": "In our tests of r²SCAN on three strongly magnetic metals, the net moment's fall with pressure was within 12% of the measured one in two of them, but three times too small in YFe₂, and in 29 crystals whose d ln m/d ln V was 1 or more, another meta-GGA found no magnetic order in half, and typically differed by a factor of two in the rest."}, "notes": ["The values leave out spin–orbit coupling."], "caution": "The crystal's structure or ground state is in some doubt; see the notes after the results.", "structure": {"cell": {"a": 6.441, "c": 12.686}, "sites": [["Ag", "2a", 0, 0, 0], ["Ag", "2c", 0, 0.5, 0.25], ["Al", "2b", 0, 0, 0.5], ["Sn", "2d", 0, 0.5, 0.75], ["Te", "8g", 0.2272, 0.2512, 0.3843]], "relaxed_in": "r²SCAN+rVV10", "starting_structure": "a calculated one from the Alexandria database"}, "values": {"log_moment_slope_with_log_volume": null, "hydrostatic_bulk_modulus_GPa": 43.6}, "ground_state": {"method": "r²SCAN+rVV10", "program": "dft", "energy_above_hull_meV_per_atom": 96, "magnetic_order": "ferromagnetic", "kind_of_order_is_decided_in_this_method": false}, "notes_on_the_results": {"notes": ["With 2% less and more volume (steps of 0.02 in ln V), and the shape and atoms relaxed, in the same magnetic order, the pressure changes by +0.91 and −0.83 GPa, which is a bulk modulus of 43.6 GPa. Each 1% of volume changes a by 0.33% and c by 0.35%.", "The moments are too weak for a slope, at 0.031 μB per atom. From the squeezed cell to the stretched one, the integral of the spin density's size is 0.018, 0.031 and 0.041 μB per atom.", "The remaining notes are on the crystal's structure and ground state.", "The magnetic order is undecided, since no order with opposed spins was tried. DFT often gives a metal weak moments that the real one lacks, so this one's may not be real."]}, "run_times": {"this_property": ["r²SCAN+rVV10 relaxation in a fixed cell, 5 runs (8 atoms, 432 k-points, spin-polarised): from 27 s (1 step) to 72 s (3 steps) on 16 vCPUs, summing to 4.3 min."]}}